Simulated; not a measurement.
{"formula": "ZnSnAs2", "space_group": "I-42d", "property": "relaxed structure and ground state", "method": {"name": "optB86b-vdW", "program": "VASP 6.6.1", "in_general": "The crystal is relaxed with density functional theory in VASP, a plane-wave PAW code, using optB86b-vdW, a nonlocal van der Waals functional, with spin. DFT starts from a learned potential's guess (PET-MAD or PET-OMat) where that lies near the starting structure, and from the starting structure too where the guess goes far. A few collinear magnetic orders are tried wherever a moment survives, and the relaxation keeps the starting symmetry unless such an order lowers it. All this is at 0 K, for perfectly ordered crystals, without zero-point energy, spin–orbit coupling or a Hubbard U. VASP gives the energies, forces and stresses, and our own optimiser moves the atoms and the cell, with the stress corrected for the finite cutoff."}, "structure": {"cell": {"a": 5.883, "c": 11.824}, "sites": [["Zn", "4a", 0, 0, 0], ["Sn", "4b", 0, 0, 0.5], ["As", "8d", 0.225, 0.25, 0.125]], "relaxed_in": "optB86b-vdW", "starting_structure": "a measured one from the Crystallography Open Database", "before_relaxation": {"space_group": "I-42d", "cell": {"a": 5.851, "c": 11.702}, "sites": [["Zn", "4a", 0, 0, 0], ["Sn", "4b", 0, 0, 0.5], ["As", "8d", 0.237, 0.25, 0.125]]}}, "values": {"volume_Å3_per_atom": 25.58, "density_g_per_cm3": 5.42, "formation_energy_eV_per_atom": -0.165, "band_gap_eV": 0.0, "magnetic_order": "none"}, "measured": ["Measured at an unlisted temperature: a = 5.851 Å and c = 11.702 Å (Pfister, Acta Crystallographica 16, 153, 1963; COD 2310651). The relaxed volume is 2.1% larger. In the measured cell, the relaxed fractional coordinates put every atom within 0.07 Å of its measured place."], "notes_on_the_results": {"notes": ["Relaxed ZnSnAs₂: space group I-42d, 8 atoms in the primitive cell, 25.58 Å³ per atom, 5.42 g/cm³", "Neighbours: Zn has 4 As at 2.47 Å [ZnAs₄ tetrahedron]. Sn has 4 As at 2.64 Å [SnAs₄ tetrahedron]. As has 2 Zn at 2.47 Å and 2 Sn at 2.64 Å.", "Formation energy: −0.165 eV per atom, from hcp Zn (space group P6_3/mmc), white Sn (space group I4_1/amd; optB86b-vdW puts this form 23 meV per atom lower than grey Sn) and grey As (space group R-3m).", "Magnetism: no moments survive from a start with parallel spins.", "Band gap (optB86b-vdW): none, or under 0.05 eV, as the valence and conduction bands touch or nearly do. The density of states at the Fermi level, averaged over about 0.1 eV, is under 0.02 per eV per atom."]}, "run_times": {"this_calculation": ["VASP, optB86b-vdW single point, 2 runs (8 atoms): 35 s (3×3×3 k-mesh, spin-polarised, light settings) and 68 s (245 k-points) on 16 vCPUs (AMD EPYC).", "The learned potential PET-OMat, finite-difference Hessian to precondition DFT's relaxation (8 atoms): 10 s on 4 vCPUs (AMD EPYC).", "VASP, optB86b-vdW relaxation (8 atoms, 5×5×5 k-mesh, 3 steps): 2.4 min on 16 vCPUs (AMD EPYC).", "VASP, optB86b-vdW single point with band energies (8 atoms, 245 k-points, bands at 256 k-points): 5.6 min on 16 vCPUs (AMD EPYC).", "Together these used 2.6 vCPU-hours."]}}